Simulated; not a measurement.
{"formula": "Zr2Pt2GaSb", "space_group": "I-42d", "property": "band gap", "method": {"name": "HSE06, without phonons or spin–orbit coupling, but for the values that name the coupling", "program": "dft", "known_error": "In our tests on nine compounds of Pd, Pt or Ir without moments, none an oxide, fluoride or chloride, HSE06 missed the measured gap by 0.3 eV on average, either way."}, "notes": ["The change that spin–orbit coupling makes to the gap is from HSE06 made self-consistent with it."], "values": {"band_gap_eV": 1.41, "gap_type": "direct", "valence_top_at": "Γ", "conduction_bottom_at": "Γ", "least_direct_gap_eV": 1.41, "band_gap_with_spin_orbit_eV": 1.28, "least_direct_gap_with_spin_orbit_eV": 1.28}, "structure": {"cell": {"a": 6.292, "c": 12.567}, "sites": [["Zr", "8c", 0, 0, 0.2446], ["Pt", "8d", 0.2443, 0.25, 0.125], ["Ga", "4a", 0, 0, 0], ["Sb", "4b", 0, 0, 0.5]], "relaxed_in": "r²SCAN", "starting_structure": "a calculated one from the Open Quantum Materials Database"}, "ground_state": {"method": "r²SCAN", "program": "dft", "energy_above_hull_meV_per_atom": 0, "band_gap_eV": 1.21, "band_gap_with_spin_orbit_eV": 1.08, "magnetic_order": "none"}, "run_times": {"this_property": ["HSE06 single point with band energies, 2 runs (12 atoms): 22 s (16 k-points, bands at 1 k-point) and 66 s (75 k-points, bands at 5 k-points) on 16 vCPUs (AMD EPYC).", "HSE06+SOC single point with band energies (12 atoms, 16 k-points, bands at 1 k-point): 3.2 min on 16 vCPUs (AMD EPYC).", "Together these used 74 vCPU-minutes."]}}